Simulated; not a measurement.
{"material": "YScO₃/CaZrO₃ on SrTiO₃(001)", "family": "junctions of perovskite oxides", "design": {"substrate": "SrTiO3", "face": "001", "first": "YScO3", "second": "CaZrO3"}, "junction": "YScO₃/CaZrO₃ on SrTiO₃(001)", "structure": "perovskite", "substrate": "SrTiO₃", "face": "(001)", "method": {"program": "dft", "version": "0.2.0 for most permittivities and relaxations of superlattices", "settings": "PAW at 520 eV. Each layer is relaxed in r²SCAN as a strained bulk crystal. Its band edges are those of a dielectric-dependent hybrid, which is PBE0 with its share of exact exchange set once to the inverse of the layer's electronic permittivity in r²SCAN. r²SCAN adds the shifts from a finer k-mesh and from spin–orbit coupling. The potentials at the atoms of an r²SCAN superlattice line up the two layers, whose middles are held while the interfaces relax, and the barriers are the mean of its two interfaces'."}, "check_against_measurements": {"summary": "The barrier for holes was compared with five measured junctions (Schafranek et al., 2011; Treske et al., 2015; Baniecki et al., 2017; Kim et al., 2019; Hoffmann et al., 2026), which are too few for a verdict. Two of the five are photoemission values that their authors think 0.3 and 0.4 eV too small, and two more junctions were left out since laboratories disagree. Its mean error was 0.58 eV in a value, more than the measured values' mean size of 0.34 eV, and 0.43 eV in a change between two junctions, which beats predicting no change (0.73 eV) only through one of the five. Two barriers calculated as 1.1 eV were measured as 0.16 and 0.30 eV, and one calculated as −0.54 eV as 0.15 eV. HSE06, which hadn't been chosen beforehand, did better on the same five, with 0.37 eV in a value and 0.16 eV in a change. The barrier for electrons did worse than predicting no change, with a mean error of 1.2 eV on six junctions, whose values were derived from valence offsets and gaps, or from tunnelling fits that their authors call underestimates (Kim et al., 2017 and 2019; Cho et al., 2021). Alloys and the gaps are unchecked.", "properties": {"barrier for holes": {"bar": "missed, with too few cases, an error in a change of 0.43 eV, against a bar of 0.35 and 0.73 for predicting no change, and an error in a value of 0.58 eV, against a bar of 0.17", "least_change_taken_as_resolved": "0.75 eV"}}, "failed": {"barrier for electrons": "an error in a change of 0.83 eV, against a bar of 0.13 and 0.27 for predicting no change"}}, "warnings": "An alloy is one small ordered cell, the interfaces are undoped, and the atoms don't vibrate. Whether a layer could be grown, or would relax its strain, separate or take another structure, is untested. Each bulk layer keeps a centre of inversion, so a ferroelectric is calculated unpolarised. The superlattice's free planes can polarise. In five junctions with a titanate, barring their moves in the plane changed the r²SCAN line-up by up to 0.05 eV. Relaxed in the DFT code's r²SCAN, eleven alloys' lattice constants lay from 0.1% below to 0.8% above the interpolated ones, so an alloy's strains can be out by that much. Two B cations in equal amounts are in rock-salt order, whose gap may be far from a random alloy's. The layers share an AO plane at one interface and a BO₂ plane at the other, and the barriers are the mean of the two. Those planes leave no charge even where the cations' valences differ, so any electron gas is left out.", "definitions": "The barrier for electrons is the second layer's conduction edge less the first's, and that for holes is the first's valence edge less the second's. Of the four methods, the last is the result, and the only one that the check against measurements speaks of. The substrate only sets the lattice in the plane. Strain is positive under tension, against a lattice that in an alloy is interpolated linearly between calculated ones.", "barriers_from_the_first_layer_into_the_second_eV": {"r²SCAN": {"electrons": -0.96, "holes": 0.492}, "HSE06": {"electrons": -1.181, "holes": 0.529}, "dielectric-dependent hybrid": {"electrons": -1.152, "holes": 0.547}, "that hybrid with spin–orbit coupling": {"electrons": -1.153, "holes": 0.547}}, "calculated_alignment": "staggered (type II)", "layers": [{"material": "YScO₃", "is_an_ordered_model_of_an_alloy": false, "strains_along_the_cell_vectors_in_the_plane_percent": [-0.9, -0.9], "principal_strains_in_the_plane_percent": [-0.9, -0.9], "strain_along_the_growth_percent": 1.2, "mean_bonds_A": {"Sc–O": 2.094}, "mean_B_O_B_angles_degrees": {"in the plane": 141.0, "across the plane": 137.8}, "electronic_permittivity_r2scan": 4.34, "share_of_exact_exchange": 0.23, "orbitals_of_the_edges_r2scan": {"valence": {"O 2p": 0.965, "Y 4p": 0.006, "Y 4d": 0.026}, "conduction": {"O 2p": 0.058, "Sc 3d": 0.841, "Y 4d": 0.101}}, "gap_eV": {"r²SCAN": 5.015, "HSE06": 6.294, "dielectric-dependent hybrid": 6.843, "that hybrid with spin–orbit coupling": 6.835}, "structure_before_relaxing_A": {"symbols": ["O", "O", "O", "O", "O", "O", "O", "O", "O", "O", "O", "O", "Sc", "Sc", "Sc", "Sc", "Y", "Y", "Y", "Y"], "cell": [[5.524, 0.0, 0.0], [0.0, 5.524, 0.0], [0.0, 0.0, 7.925734]], "positions": [[1.2429, 1.5191, -0.198139], [4.0049, 1.2429, 0.198139], [1.5191, 4.2811, -0.198139], [4.2811, 4.0049, 0.198139], [0.276206, 0.0, 1.981434], [2.485794, 2.762, 1.981434], [1.2429, 1.5191, 4.161006], [4.0049, 1.2429, 3.764728], [1.5191, 4.2811, 4.161006], [4.2811, 4.0049, 3.764728], [-0.276206, 0.0, 5.944301], [3.038206, 2.762, 5.944301], [0.0, 0.0, 0.0], [2.762, 2.762, 0.0], [0.0, 0.0, 3.962867], [2.762, 2.762, 3.962867], [2.762, 0.0, 1.981434], [0.0, 2.762, 1.981434], [2.762, 0.0, 5.944301], [0.0, 2.762, 5.944301]]}, "structure_after_relaxing_A": {"symbols": ["O", "O", "O", "O", "O", "O", "O", "O", "O", "O", "O", "O", "Sc", "Sc", "Sc", "Sc", "Y", "Y", "Y", "Y"], "cell": [[5.524, 0.0, 0.0], [0.0, 5.524, 0.0], [0.0, 0.0, 7.977825]], "positions": [[1.083969, 1.679674, 7.428888], [3.845969, 1.082326, 0.548937], [1.678031, 4.441674, 7.428888], [4.440031, 3.844326, 0.548937], [0.709903, 0.29932, 1.994456], [2.052097, 3.06132, 1.994456], [1.083969, 1.679674, 4.537849], [3.845969, 1.082326, 3.439976], [1.678031, 4.441674, 4.537849], [4.440031, 3.844326, 3.439976], [4.814097, -0.29932, 5.983369], [3.471903, 2.46268, 5.983369], [-0.0, 0.0, 0.0], [2.762, 2.762, 0.0], [0.0, -0.0, 3.988913], [2.762, 2.762, 3.988913], [2.865009, -0.308366, 1.994456], [-0.103009, 2.453634, 1.994456], [2.658991, 0.308366, 5.983369], [0.103009, 3.070366, 5.983369]]}}, {"material": "CaZrO₃", "is_an_ordered_model_of_an_alloy": false, "strains_along_the_cell_vectors_in_the_plane_percent": [-2.59, -2.59], "principal_strains_in_the_plane_percent": [-2.59, -2.59], "strain_along_the_growth_percent": 1.8, "mean_bonds_A": {"Zr–O": 2.082}, "mean_B_O_B_angles_degrees": {"in the plane": 143.2, "across the plane": 146.9}, "electronic_permittivity_r2scan": 4.27, "share_of_exact_exchange": 0.234, "orbitals_of_the_edges_r2scan": {"valence": {"O 2p": 0.987, "Zr 4p": 0.01}, "conduction": {"O 2p": 0.037, "Zr 4d": 0.962}}, "gap_eV": {"r²SCAN": 4.546, "HSE06": 5.642, "dielectric-dependent hybrid": 6.239, "that hybrid with spin–orbit coupling": 6.229}, "structure_before_relaxing_A": {"symbols": ["O", "O", "O", "O", "O", "O", "O", "O", "O", "O", "O", "O", "Zr", "Zr", "Zr", "Zr", "Ca", "Ca", "Ca", "Ca"], "cell": [[5.524, 0.0, 0.0], [0.0, 5.524, 0.0], [0.0, 0.0, 8.14738]], "positions": [[1.2429, 1.5191, -0.203685], [4.0049, 1.2429, 0.203685], [1.5191, 4.2811, -0.203685], [4.2811, 4.0049, 0.203685], [0.2762, 0.0, 2.036845], [2.4858, 2.762, 2.036845], [1.2429, 1.5191, 4.277374], [4.0049, 1.2429, 3.870005], [1.5191, 4.2811, 4.277374], [4.2811, 4.0049, 3.870005], [-0.2762, 0.0, 6.110535], [3.0382, 2.762, 6.110535], [0.0, 0.0, 0.0], [2.762, 2.762, 0.0], [0.0, 0.0, 4.07369], [2.762, 2.762, 4.07369], [2.762, 0.0, 2.036845], [0.0, 2.762, 2.036845], [2.762, 0.0, 6.110535], [0.0, 2.762, 6.110535]]}, "structure_after_relaxing_A": {"symbols": ["O", "O", "O", "O", "O", "O", "O", "O", "O", "O", "O", "O", "Zr", "Zr", "Zr", "Zr", "Ca", "Ca", "Ca", "Ca"], "cell": [[5.524, 0.0, 0.0], [0.0, 5.524, 0.0], [0.0, 0.0, 8.164009]], "positions": [[1.05822, 1.699991, 7.699734], [3.82022, 1.062009, 0.464274], [1.70378, 4.461991, 7.699734], [4.46578, 3.824009, 0.464274], [0.56813, 0.210484, 2.041002], [2.19387, 2.972484, 2.041002], [1.05822, 1.699991, 4.546279], [3.82022, 1.062009, 3.61773], [1.70378, 4.461991, 4.546279], [4.46578, 3.824009, 3.61773], [4.95587, -0.210484, 6.123006], [3.33013, 2.551516, 6.123006], [0.0, 0.0, -0.0], [2.762, 2.762, -0.0], [0.0, 0.0, 4.082004], [2.762, 2.762, 4.082004], [2.823277, -0.2643, 2.041002], [-0.061277, 2.4977, 2.041002], [2.700723, 0.2643, 6.123006], [0.061277, 3.0263, 6.123006]]}}], "superlattice": {"thicknesses_A": {"CaZrO₃": 22.5, "YScO₃": 25.9}, "atoms_held": [1, 3, 6, 8, 11, 14, 17, 20, 23, 26, 29, 31, 34, 36, 39, 42, 45, 48, 51, 53, 56, 59, 63, 66, 70, 73, 76, 79, 82, 85, 89, 92, 95, 98, 102, 105, 108, 111, 115, 118], "structure_before_relaxing_A": {"symbols": ["O", "O", "O", "O", "O", "O", "O", "O", "O", "O", "O", "O", "O", "O", "O", "O", "O", "O", "O", "O", "O", "O", "O", "O", "O", "O", "O", "O", "O", "O", "O", "O", "O", "Zr", "Zr", "Zr", "Zr", "Zr", "Zr", "Zr", "Zr", "Zr", "Zr", "Zr", "Ca", "Ca", "Ca", "Ca", "Ca", "Ca", "Ca", "Ca", "Ca", "Ca", "Ca", "O", "O", "O", "O", "O", "O", "O", "O", "O", "O", "O", "O", "O", "O", "O", "O", "O", "O", "O", "O", "O", "O", "O", "O", "O", "O", "O", "O", "O", "O", "O", "O", "O", "O", "O", "O", "O", "O", "O", "Sc", "Sc", "Sc", "Sc", "Sc", "Sc", "Sc", "Sc", "Sc", "Sc", "Sc", "Sc", "Sc", "Y", "Y", "Y", "Y", "Y", "Y", "Y", "Y", "Y", "Y", "Y", "Y", "Y"], "cell": [[5.524, 0.0, 0.0], [0.0, 5.524, 0.0], [0.0, 0.0, 48.378956]], "positions": [[1.05822, 1.699991, 47.914681], [1.05822, 1.699991, 7.699734], [1.05822, 1.699991, 15.863743], [3.82022, 1.062009, 8.628283], [3.82022, 1.062009, 16.792292], [1.70378, 4.461991, 47.914681], [1.70378, 4.461991, 7.699734], [1.70378, 4.461991, 15.863743], [4.46578, 3.824009, 8.628283], [4.46578, 3.824009, 16.792292], [0.56813, 0.210484, 2.041002], [0.56813, 0.210484, 10.205011], [0.56813, 0.210484, 18.36902], [2.19387, 2.972484, 2.041002], [2.19387, 2.972484, 10.205011], [2.19387, 2.972484, 18.36902], [1.05822, 1.699991, 4.546279], [1.05822, 1.699991, 12.710288], [1.05822, 1.699991, 20.874297], [3.82022, 1.062009, 3.61773], [3.82022, 1.062009, 11.781739], [3.82022, 1.062009, 19.945748], [1.70378, 4.461991, 4.546279], [1.70378, 4.461991, 12.710288], [1.70378, 4.461991, 20.874297], [4.46578, 3.824009, 3.61773], [4.46578, 3.824009, 11.781739], [4.46578, 3.824009, 19.945748], [4.95587, 5.313516, 6.123006], [4.95587, 5.313516, 14.287015], [3.33013, 2.551516, 6.123006], [3.33013, 2.551516, 14.287015], [3.33013, 2.551516, 22.451024], [0.0, 0.0, 0.0], [0.0, 0.0, 8.164009], [0.0, 0.0, 16.328018], [2.762, 2.762, 8.164009], [2.762, 2.762, 16.328018], [0.0, 0.0, 4.082004], [0.0, 0.0, 12.246013], [0.0, 0.0, 20.410022], [2.762, 2.762, 4.082004], [2.762, 2.762, 12.246013], [2.762, 2.762, 20.410022], [2.823277, 5.2597, 2.041002], [2.823277, 5.2597, 10.205011], [2.823277, 5.2597, 18.36902], [5.462723, 2.4977, 2.041002], [5.462723, 2.4977, 10.205011], [5.462723, 2.4977, 18.36902], [2.700723, 0.2643, 6.123006], [2.700723, 0.2643, 14.287015], [0.061277, 3.0263, 6.123006], [0.061277, 3.0263, 14.287015], [0.061277, 3.0263, 22.451024], [1.083969, 1.679674, 23.896544], [1.083969, 1.679674, 31.874369], [1.083969, 1.679674, 39.852194], [3.845969, 1.082326, 24.994418], [3.845969, 1.082326, 32.972243], [3.845969, 1.082326, 40.950068], [3.845969, 1.082326, 0.548937], [1.678031, 4.441674, 23.896544], [1.678031, 4.441674, 31.874369], [1.678031, 4.441674, 39.852194], [4.440031, 3.844326, 24.994418], [4.440031, 3.844326, 32.972243], [4.440031, 3.844326, 40.950068], [4.440031, 3.844326, 0.548937], [0.709903, 0.29932, 26.439937], [0.709903, 0.29932, 34.417762], [0.709903, 0.29932, 42.395587], [2.052097, 3.06132, 26.439937], [2.052097, 3.06132, 34.417762], [2.052097, 3.06132, 42.395587], [1.083969, 1.679674, 28.98333], [1.083969, 1.679674, 36.961155], [1.083969, 1.679674, 44.93898], [3.845969, 1.082326, 27.885457], [3.845969, 1.082326, 35.863282], [3.845969, 1.082326, 43.841107], [1.678031, 4.441674, 28.98333], [1.678031, 4.441674, 36.961155], [1.678031, 4.441674, 44.93898], [4.440031, 3.844326, 27.885457], [4.440031, 3.844326, 35.863282], [4.440031, 3.844326, 43.841107], [4.814097, 5.22468, 22.451025], [4.814097, 5.22468, 30.42885], [4.814097, 5.22468, 38.406675], [4.814097, 5.22468, 46.3845], [3.471903, 2.46268, 30.42885], [3.471903, 2.46268, 38.406675], [3.471903, 2.46268, 46.3845], [0.0, 0.0, 24.445481], [0.0, 0.0, 32.423306], [0.0, 0.0, 40.401131], [2.762, 2.762, 24.445481], [2.762, 2.762, 32.423306], [2.762, 2.762, 40.401131], [2.762, 2.762, -0.0], [0.0, 0.0, 28.434394], [0.0, 0.0, 36.412219], [0.0, 0.0, 44.390044], [2.762, 2.762, 28.434394], [2.762, 2.762, 36.412219], [2.762, 2.762, 44.390044], [2.865009, 5.215634, 26.439937], [2.865009, 5.215634, 34.417762], [2.865009, 5.215634, 42.395587], [5.420991, 2.453634, 26.439937], [5.420991, 2.453634, 34.417762], [5.420991, 2.453634, 42.395587], [2.658991, 0.308366, 22.451025], [2.658991, 0.308366, 30.42885], [2.658991, 0.308366, 38.406675], [2.658991, 0.308366, 46.3845], [0.103009, 3.070366, 30.42885], [0.103009, 3.070366, 38.406675], [0.103009, 3.070366, 46.3845]]}, "structure_after_relaxing_A": {"symbols": ["O", "O", "O", "O", "O", "O", "O", "O", "O", "O", "O", "O", "O", "O", "O", "O", "O", "O", "O", "O", "O", "O", "O", "O", "O", "O", "O", "O", "O", "O", "O", "O", "O", "Zr", "Zr", "Zr", "Zr", "Zr", "Zr", "Zr", "Zr", "Zr", "Zr", "Zr", "Ca", "Ca", "Ca", "Ca", "Ca", "Ca", "Ca", "Ca", "Ca", "Ca", "Ca", "O", "O", "O", "O", "O", "O", "O", "O", "O", "O", "O", "O", "O", "O", "O", "O", "O", "O", "O", "O", "O", "O", "O", "O", "O", "O", "O", "O", "O", "O", "O", "O", "O", "O", "O", "O", "O", "O", "O", "Sc", "Sc", "Sc", "Sc", "Sc", "Sc", "Sc", "Sc", "Sc", "Sc", "Sc", "Sc", "Sc", "Y", "Y", "Y", "Y", "Y", "Y", "Y", "Y", "Y", "Y", "Y", "Y", "Y"], "cell": [[5.524, 0.0, 0.0], [0.0, 5.524, 0.0], [0.0, 0.0, 48.378956]], "positions": [[1.105554, 1.607819, 47.806437], [1.05822, 1.699991, 7.699734], [1.055813, 1.707891, 15.86995], [3.82022, 1.062009, 8.628283], [3.829716, 1.074376, 16.7954], [1.643784, 4.378673, 47.811948], [1.70378, 4.461991, 7.699734], [1.708024, 4.468881, 15.864337], [4.46578, 3.824009, 8.628283], [4.462163, 3.832688, 16.784666], [0.538907, 0.214506, 2.038556], [0.56813, 0.210484, 10.205011], [0.580424, 0.215283, 18.371291], [2.218097, 2.97762, 2.049681], [2.19387, 2.972484, 10.205011], [2.184335, 2.987607, 18.374128], [1.050378, 1.705112, 4.536607], [1.05822, 1.699991, 12.710288], [1.116242, 1.665575, 20.935413], [3.804462, 1.046739, 3.627538], [3.82022, 1.062009, 11.781739], [3.840599, 1.07804, 19.929812], [1.701662, 4.468917, 4.536583], [1.70378, 4.461991, 12.710288], [1.746887, 4.501429, 20.945346], [4.480381, 3.815433, 3.637179], [4.46578, 3.824009, 11.781739], [4.481055, 3.833844, 19.891931], [4.952376, 5.31604, 6.126956], [4.95587, 5.313516, 14.287015], [3.326534, 2.551459, 6.125742], [3.33013, 2.551516, 14.287015], [3.376941, 2.494836, 22.401219], [-0.043238, -0.02245, 0.040744], [0.0, 0.0, 8.164009], [0.004823, 0.000689, 16.329219], [2.762, 2.762, 8.164009], [2.760413, 2.766529, 16.32942], [-0.013471, 0.004094, 4.102001], [0.0, 0.0, 12.246013], [-0.009478, -0.001591, 20.420723], [2.760766, 2.763786, 4.065087], [2.762, 2.762, 12.246013], [2.788285, 2.783574, 20.419085], [2.790715, 5.255243, 2.053136], [2.823277, 5.2597, 10.205011], [2.833498, 5.26898, 18.359181], [5.499419, 2.521236, 2.067463], [5.462723, 2.4977, 10.205011], [5.463381, 2.491504, 18.339934], [2.695791, 0.268871, 6.119676], [2.700723, 0.2643, 14.287015], [0.056619, 3.024572, 6.121281], [0.061277, 3.0263, 14.287015], [0.082889, 3.018473, 22.545998], [1.153866, 1.613865, 23.931536], [1.083969, 1.679674, 31.874369], [1.084536, 1.678833, 39.852277], [3.868144, 1.067908, 24.937675], [3.845969, 1.082326, 32.972243], [3.849511, 1.081783, 40.949178], [3.725743, 0.936628, 0.366864], [1.742593, 4.463339, 23.966749], [1.678031, 4.441674, 31.874369], [1.67754, 4.439083, 39.849272], [4.455112, 3.832167, 24.994743], [4.440031, 3.844326, 32.972243], [4.43938, 3.845337, 40.952644], [4.559279, 3.7059, 0.385461], [0.709289, 0.283524, 26.447147], [0.709903, 0.29932, 34.417762], [0.718555, 0.295271, 42.390192], [2.060324, 3.05011, 26.444171], [2.052097, 3.06132, 34.417762], [2.053734, 3.058774, 42.393227], [1.08855, 1.669831, 28.983256], [1.083969, 1.679674, 36.961155], [1.090496, 1.667583, 44.938417], [3.850493, 1.078862, 27.858738], [3.845969, 1.082326, 35.863282], [3.860069, 1.07786, 43.836192], [1.672162, 4.428496, 28.991876], [1.678031, 4.441674, 36.961155], [1.687967, 4.437667, 44.938782], [4.444519, 3.835409, 27.884872], [4.440031, 3.844326, 35.863282], [4.449021, 3.837276, 43.845043], [4.85145, 5.286239, 22.40219], [4.810537, 5.221961, 30.428674], [4.814097, 5.22468, 38.406675], [4.83673, 5.228404, 46.37916], [3.474828, 2.456106, 30.427159], [3.471903, 2.46268, 38.406675], [3.463797, 2.461372, 46.369898], [0.036595, -0.024459, 24.45683], [0.0, 0.0, 32.423306], [0.0019, -0.001405, 40.396455], [2.75627, 2.759025, 24.458848], [2.762, 2.762, 32.423306], [2.762252, 2.760811, 40.400214], [2.794025, 2.745236, 0.029341], [-0.001377, -0.00754, 28.433526], [0.0, 0.0, 36.412219], [0.020216, -0.010427, 44.369959], [2.767331, 2.75776, 28.433681], [2.762, 2.762, 36.412219], [2.763573, 2.75593, 44.389806], [2.871079, 5.209964, 26.406631], [2.865009, 5.215634, 34.417762], [2.874782, 5.21109, 42.395876], [5.42811, 2.442355, 26.439897], [5.420991, 2.453634, 34.417762], [5.422072, 2.44928, 42.392146], [2.67769, 0.321908, 22.544198], [2.654747, 0.304431, 30.427411], [2.658991, 0.308366, 38.406675], [2.665203, 0.309997, 46.401619], [0.106173, 3.067942, 30.423879], [0.103009, 3.070366, 38.406675], [0.094714, 3.045716, 46.385959]]}}, "run_times": ["r²SCAN relaxation of a strained layer in the DFT code, 4 runs (20 atoms): 92 to 101 s each on 16 vCPUs (AMD EPYC, Intel Xeon).", "r²SCAN bands and permittivity of a strained layer in the DFT code, 2 runs (20 atoms): 51 to 83 s each on 16 vCPUs (AMD EPYC, Intel Xeon).", "r²SCAN, HSE06, dielectric-dependent hybrid and spin–orbit levels of a strained layer in the DFT code, 2 runs (20 atoms): 94 to 105 s each on 16 vCPUs (AMD EPYC).", "r²SCAN relaxation of the superlattice (120 atoms): 349 s on 16 vCPUs (Intel Xeon)."]}